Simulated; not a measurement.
{"formula": "Mo3B2", "space_group": "P4/mbm", "property": "surface energy and work function", "of": {"face": "(2 0 1)", "termination": "B, with Mo at 0.15 Å beneath it as cut"}, "method": {"name": "r²SCAN on a slab", "program": "dft", "known_error": "In our r²SCAN tests, work functions were 0.2 eV too low on average and up to 0.7 (37 faces of 16 crystals), and five elements' mean surface energies within 21% of measurement; compounds' are untested."}, "notes": ["The surface stress is rough: in our test on one face of a metal, it went from 0.8 to 1.9 N/m with the mesh and the thickness.", "The cut breaks 38.2 Mo–Mo (2.72 to 3.15 Å) and 30.6 Mo–B (2.35 to 2.43 Å) bonds per nm², for the two new faces together.", "The slab is bare and stoichiometric. A learned potential (PET-OMat) chose its cut and starting positions, from which r²SCAN relaxed it. A reconstruction may have been missed, and no other thickness was tried."], "structure": {"cell": {"a": 6.01, "c": 3.145}, "sites": [["Mo", "2a", 0, 0, 0], ["Mo", "4h", 0.1729, 0.6729, 0.5], ["B", "4g", 0.3877, 0.8877, 0]], "relaxed_in": "r²SCAN", "starting_structure": "a calculated one from the Materials Project", "slab": {"atoms": 50, "thickness_A": 10.9, "surface_cell": {"a": 6.01, "b": 8.7, "gamma": 90.0}}}, "values": {"surface_energy_J_per_m2": 2.82, "work_function_eV": 4.69, "tensile_surface_stress_averaged_over_directions_N_per_m": 3.5, "outer_atoms_move_out_from_slab_middle_A": {"B": -0.11}}, "ground_state": {"method": "r²SCAN", "program": "dft", "energy_above_hull_meV_per_atom": 21, "magnetic_order": "none"}, "run_times": {"this_property": ["The learned potential PET-OMat, first guess at the structure, which DFT may not use (10 atoms): 9 s on 4 vCPUs (Intel Xeon).", "The learned potential PET-OMat, screening and relaxations of candidate slabs, 3 runs (at most 112 atoms): from 41 s (1 face) to 2.4 min (11 faces) on 16 vCPUs, summing to 3.8 min.", "r²SCAN relaxation in a fixed cell, 4 runs (cell with vacuum): from 1.9 min (30 atoms, 72 k-points, 5 steps) to 7.7 min (60 atoms, 30 k-points, 6 steps) on 16 vCPUs (AMD EPYC), summing to 16 min.", "r²SCAN single point, 8 runs: from 7 s (10 atoms, 1,782 k-points) to 2.8 min (60 atoms, 63 k-points, cell with vacuum) on 16 vCPUs, summing to 5.7 min.", "Together these used 6.9 vCPU-hours.", "These runs were for 4 cuts of its faces together."]}}